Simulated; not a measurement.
{"formula": "InGaP2", "space_group": "P-4m2", "property": "point defect", "of": {"defect": "Ga on In's site"}, "method": {"name": "r²SCAN supercell at one k-point, searched from several starting structures in PBEsol, corrected for its size, and set against HSE06's band edges, with the energies of the states that are stable or nearly so from a larger supercell of 96 atoms", "program": "VASP 6.6.1, with our DFT code for the band edges and the permittivity, and pydefect 0.10.1 for the correction", "known_error": "This sort of defect wasn't checked systematically, but donors' levels deeper than 0.1 eV were 0.4 eV from measured ones on average, and anion vacancies' 0.6 eV; formation energies were 0.5 eV off for Schottky and Frenkel pairs, nearly all in halides, and a like calculation of neutral oxygen vacancies was 0.8 eV off; those tests had no larger supercell."}, "notes": ["Charges from +2 to −2 were calculated, in a supercell of 48 atoms whose images lie 10.6 Å apart. There, at one mean-value k-point, away from Γ, VASP relaxed 15 defect structures with PBEsol, and then, with r²SCAN, the best at each charge that the defect held. A relaxation stops, often at its first step in the second functional, once it is predicted to gain under 4 meV more in the first or 8 meV in the second, and that gain is counted. One that runs out of steps may have up to 50 meV left. The size correction (after Kumagai and Oba) uses a static permittivity of 12.2 to 12.3 by axis.", "An electron that might trap itself beside it wasn't sought. Only the nearest neighbours are listed, so longer bonds may be left out.", "The remaining notes are on the crystal's structure and ground state.", "The gap in r²SCAN is typically 20 to 30% too narrow, by our tests."], "caution": "Some of these results are doubtful; see the notes after them.", "values": {"host_band_gap_eV": 1.75, "stable_charges": [0], "transition_levels": [], "formation_energy_with_fermi_level_at_valence_band_top_eV": {"0": -0.01}, "formation_energy_with_fermi_level_in_mid_gap_eV": -0.01, "growth_for_these_energies": {"favours_the_defect": "most", "chemical_potentials_from_elements_at_0_K_eV": {"Ga": -1.05, "In": -0.76}, "in_equilibrium_with": ["the phases into which the crystal would decompose, in its place", "solid GaP from the Materials Project"]}}, "structure": {"cell": {"a": 4.002, "c": 5.718}, "sites": [["In", "1a", 0, 0, 0], ["Ga", "1c", 0.5, 0.5, 0.5], ["P", "2g", 0, 0.5, 0.2714]], "relaxed_in": "r²SCAN", "starting_structure": "an ordered model of a disordered alloy, made by putting other elements into a structure from the Materials Project or the Crystallography Open Database and relaxing it with the learned potential PET-OMat"}, "ground_state": {"method": "r²SCAN", "program": "our DFT code", "energy_above_hull_meV_per_atom": 29, "magnetic_order": "none"}, "notes_on_the_results": {"notes": ["Aligned by the mean electrostatic potential, HSE06's valence-band top lies 0.25 eV below r²SCAN's, and its conduction-band bottom 0.15 eV above r²SCAN's, whose gap is 1.35 eV with the supercell's settings. Unless it is said below, a deep level stays put while those edges move, so its depth changes by that edge's shift.", "With r²SCAN, VASP also relaxed the states that are stable or nearly so in a larger supercell, of 96 atoms whose images lie 14.0 Å apart, and corrected them likewise. That changed their energies by −0.01 eV at 0. The results include those changes, while the structures and any other state's energy are the first cell's. Counting from the valence-band top, the first cell alone gave no level in the gap.", "The defect is neutral at every Fermi level, with no level in the gap.", "At a charge of 0, it has 4 P at 2.38 Å, where In had 4 P at 2.53 Å.", "These energies put the crystal 29 meV per atom above its competing phases of other formulas, which is within the functional's error, so it is taken as level with them, which narrows the chemical potentials' range or fixes them.", "With the Fermi level at the valence-band top, the formation energy is 1.47 eV at a charge of +2. By these runs that charge is never stable, and in a larger cell the defect may not keep it.", "When neutral it costs about nothing, so it mixes freely with the host.", "The remaining notes are on the crystal's structure and ground state.", "Another structure of this formula, one from Alexandria in space group I-42d, lies 17 meV per atom below the crystal."]}, "run_times": {"this_property": ["Our DFT code, r²SCAN single point (4 atoms, 96 k-points): 8 s on 4 vCPUs (Intel Xeon Platinum 8488C).", "Our DFT code, HSE06 single point with band energies (4 atoms, 245 k-points, bands at 1 k-point): 27 s on 16 vCPUs (AMD EPYC).", "Our DFT code, r²SCAN single point with band energies (4 atoms, 245 k-points, bands at 4 k-points): 6 s on 4 vCPUs (AMD EPYC).", "Our DFT code, r²SCAN DFPT Γ-point phonons, permittivity and Born charges with their ground state (4 atoms, 256 k-points, 864-point k-mesh for the density and further k-points of its own for the field's response): 58 s on 4 vCPUs (Intel Xeon 6975P-C).", "pydefect, finite-size charge corrections, 15 runs: 2 s each on 4 vCPUs (AMD EPYC), summing to 30 s.", "Its runs, timed or not, include those on the perfect crystal, and any on an element, but not those behind its hull of competing phases."]}}